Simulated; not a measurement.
{"defect": "a dangling bond on N, backed by two Si", "passivant": "H", "place": "3.1 Å into the amorphous Si₃N₄ from interface 1, Si(001) under Si₃N₄", "stack": "Si₃N₄ on Si(001)", "series": ["H on the dangling bonds in a stack of Si₃N₄ on Si(001)"], "model": "The clean cell has 253 atoms and is 11.5 × 11.5 Å in the plane. It repeats 19 Å of Si and 10 Å of amorphous Si₃N₄, with no vacuum. In the plane the Si has r²SCAN's lattice constant (a = 5.444 Å). The film is one small network of about 2.9 g/cm³, which stands in for the glass. 12% of its atoms are H, which its band edges and permittivity leave out. The channel's atoms with one, two and three bonds to N number 1, 6 and 2 at interface 1, and 2, 5 and 3 at interface 2. The cell has one twofold N atom and one fourfold N atom. The cell is one of 48 networks that were annealed by switching bonds under a model of springs, with 18 H atoms on chosen sorts of site. The learned potential PET-MAD relaxed the lowest, and r²SCAN chose among eight for a low energy, a clean gap, a small field in the channel and a usual density. The cell was aged until 47 anneals and pushes with PET-MAD proposed nothing that r²SCAN put 0.01 eV lower. r²SCAN then relaxed its atoms and its period. A real interface has many local structures, and this is only one.", "method": "Plane-wave PAW DFT in our DFT code, with waves that fade out about a cutoff of 510 eV and end at 561, the one k-point (¼, ¼, ¼) and 0.01 eV of Gaussian smearing. The meta-GGA r²SCAN and the screened hybrid HSE06 each relaxed all the atoms, at a fixed lattice. The learned potential PET-MAD, which knows no charge, relaxed 9 starts of the bare defect and 13 with the passivant, and proposed their forms. Rough neutral single points, and then the relaxed states' orbitals, suggested which charges could be stable with the Fermi level between about -1.4 and 2.7 eV on HSE06's scale below. No charge past ±4 was tried, nor past ±2 in a cell that differs from the clean one only by an O atom or an added H. r²SCAN relaxed the likeliest forms, and any that were built by rule, with the charge +3, +2, +1, 0 or −1 when bare and 0 with the passivant. In each charge that the passivated one held, it also relaxed any new form among the lowest two that another learned potential found from those forms and 32 or more distortions. HSE06 relaxed the lowest of them, and further starts. Each charge's lowest state was then solved again with a free spin and a search for lower electronic states. A charge counts only if it stays at the defect, and its periodic images are removed by this study's own solution of Komsa and Pasquarello's model for layered dielectrics. The single points are only of the charges that HSE06 holds. So small a cell can't show a shallow level. A layer's band edges are calculated apart, in the same functional on a k-mesh, and lined up by the potential at its inner atoms. They are the bulk material's, and lack a thin layer's confinement, though a monolayer's are those of the lone sheet. A crystal's have r²SCAN's shift from spin–orbit coupling, which nothing else has, and a glass's lie in the tails of its bands. No energy has vibrations or temperature.", "known_errors": "Against 10 measured activation energies of H₂'s reaction with dangling bonds and of the H's loss, with zero-point terms, HSE06 was 0.35 eV off on average (16% of their size). That missed our marks, but beat predicting no change between like cases. The others' mean misses were: HISS 0.36 eV (17%), r²SCAN 0.39 eV (18%). At the Si and Ge of a channel, its barriers counted from H₂ in the gas were on average 0.33 eV too low (21%), and its energies to free an H atom 0.48 eV too high (18%). Some of the measured barriers count from H₂ dissolved in the oxide, which could move that first error by 0.1 eV (6%) either way. Those are all in Si, SiGe, SiC or SiO₂, and no other material's, passivant's or step's energy was checked. r²SCAN's anharmonic X–H stretches were on average 2.6% from 12 measured ones, some of them on free surfaces. That failed our check, as it did no better between like cases than predicting no change. Against 10 measured levels of dangling bonds at Si and SiC under SiO₂, HSE06 was 0.58 eV off on average (28% of the gap). That failed our check, as it did no better between like cases than predicting no change. On Si its +1/0 levels were on average 0.31 eV too low (28%), and its 0/−1 levels 0.13 eV too high (12%). On SiC those of a C adatom over a second-layer C, which may not be the measured centre, were 2.01 eV too high (62%). Against 46 measured levels of main-group defects in bulk crystals, placed in the middle of such stacks' channels, HSE06 gave a value for 43, and was 0.13 eV off on average (7% of the gap). That missed our marks, but beat predicting no change between like cases. Against 24 measured levels of transition metals placed likewise, HSE06 was 0.18 eV off on average (13% of the gap). That passed our check. Against 9 measured levels in insulators, which are less surely assigned, HSE06 gave a value for 7, and was 0.54 eV off on average (8% of the insulator's calculated gap), mostly too low. That missed our marks, but beat predicting no change between like cases. Against 36 measured valence offsets at insulators, HSE06 was 0.73 eV off on average (36% of their size), mostly too low. That missed our marks, but beat predicting no change between like cases. HSE06's isotropic hyperfine couplings were a median of 22% from 9 measured ones. That missed our marks, but beat predicting no change between like cases. This stack's HSE06 barrier for holes from Si into amorphous Si₃N₄, as a mean over its interfaces, is 0.43 eV (23%) under the median of 5 laboratories' measurements. This stack's HSE06 barrier for electrons from the valence edge of Si into amorphous Si₃N₄, as a mean over its interfaces, is 0.20 eV (6%) under one laboratory's measurement. At the nitride's K centre (a dangling bond on Si with three N behind it), HSE06 had the neutral's spin on that Si, as measured, at 6 of 6 sites, and the measured negative U at 2 of 6 sites (with no value at 1). The mean of its two levels was 1.22 eV too low (27% of the gap). This is no independent check. A 4×4 k-mesh moved r²SCAN's formation energies of seven defects by up to 0.03 eV (about 1%) in a stack on Si that is 12 Å wide, and a Si vacancy's by 0.18 eV (about 5%) in one of 11 Å. The search for forms had one round unless the method says two, and it can miss a lower one, above all in a glass. After one round, a harder search put some charge over 0.1 eV lower in r²SCAN in 18 of 70 random defects, by 0.55 eV on average (19% of those formation energies) and up to 1.3. After two, a third round did so in 8 of 50 others, by 0.47 eV on average (23% of those formation energies) and up to 1.0. A state with fewer than two unpaired electrons had our DFT code's light search for lower electronic states, and its standard one lowered none of 180 such states. In 139 defects, VASP's r²SCAN levels on the same structures differed by 0.02 eV on average (0.8% of the first layer's HSE06 gap). In 73 cases drawn at random, a wider search from another seed found a passivated form over 0.1 eV lower in r²SCAN for 21, by up to 3.44 eV (74% of its binding energy). In 69 cases, VASP's r²SCAN binding energy on the same structures differed by 0.03 eV on average (0.5%).", "notes": ["The passivated site is the clean stack's own, which was built round this H.", "In each charge the search preferred forms in which the passivant stays as a cap on that atom. One with other bonds can be lower.", "The lone interstitial: In HSE06's charge +1 it brings the new bonds N139–Si178 and N215–H254.", "Bare: The defect may have further levels in its own layer's wider gap, since a charge whose orbital lies in the bands of Si can't be kept on it here.", "Bare: A level within about 1 eV of an edge of amorphous Si₃N₄ may be that of a carrier which the glass traps by itself, beside the defect.", "Bare: At a level outside the gap of Si, one of the two charges would in time give its carrier to those bands. It stays at the defect here, since this thin cell's gap is wider or its own atoms hold it.", "With the passivant: No other charge was run, as no form had an orbital at the defect that could take one in that range. This cell can't show a shallow level.", "With the passivant: The defect may have further levels in its own layer's wider gap, since a charge whose orbital lies in the bands of Si can't be kept on it here."], "conventions": "Edges, levels and orbitals count from each functional's own valence edge of Si, where that layer comes nearest to the bare defect, though a lone interstitial inside that layer counts from the edge at its own place. A built-in field makes that edge vary with depth, which moves any energy that changes the charge. A binding energy is what it takes to remove the passivant, and a reaction energy is negative where passivation gives energy off. An energy at an edge or at mid-gap has the Fermi level there in Si, and each defect in its lowest held charge. Atoms keep their numbers in the clean stack, added ones follow those, and z runs across the layers. Each near atom is at its periodic image nearest the defect, so a bond may cross the cell's edge. An IAO charge is an atom's charge in our DFT code's intrinsic atomic orbitals.", "band_edges_eV": {"HSE06": {"Si": {"valence": 0.0, "conduction": 1.13}, "amorphous Si₃N₄": {"valence": -1.44, "conduction": 3.0}}, "HISS": {"Si": {"valence": 0.0, "conduction": 1.41}, "amorphous Si₃N₄": {"valence": -1.71, "conduction": 3.56}}, "TASK": {"Si": {"valence": 0.0, "conduction": 1.0}, "amorphous Si₃N₄": {"valence": -1.34, "conduction": 3.17}}, "r²SCAN": {"Si": {"valence": 0.0, "conduction": 0.76}, "amorphous Si₃N₄": {"valence": -1.1, "conduction": 2.45}}, "G₀W₀ from HSE06, in the bulk crystal, on HSE06's scale, with no like correction to the defect's levels": {"known_error": "G₀W₀'s edges aren't shown to be better than the hybrids'. It has no vertex terms or vibrations, its gap of Si is 1.41 eV, or 26% over the 1.12 measured at room temperature, and a start from r²SCAN made seven crystals' gaps 6 to 15% narrower.", "Si": {"valence": -0.55, "conduction": 0.86}}}, "binding_energy_eV": {"against a free H atom": {"with both in charge 0": {"HSE06": 4.84, "HISS": 4.87}, "at the valence edge": {"HSE06": 4.4, "HISS": 4.68, "r²SCAN": 4.09}, "at mid-gap": {"HSE06": 3.84, "HISS": 3.98, "r²SCAN": 3.71}, "at the conduction edge": {"HSE06": 3.27, "HISS": 3.27, "r²SCAN": 3.33}}, "against interstitial H, as found at one place 4.3 Å into the amorphous Si₃N₄": {"at the valence edge, where HSE06 gives that the charge +1": {"HSE06": 1.51, "r²SCAN": 1.48}, "at mid-gap, where HSE06 gives that the charge +1": {"HSE06": 1.51, "r²SCAN": 1.48}, "at the conduction edge, where HSE06 gives that the charge +1": {"HSE06": 1.51, "r²SCAN": 1.48}}}, "reaction_energy_at_mid-gap_eV": {"exchanging atoms with H₂ molecules": {"HSE06": -1.57, "HISS": -1.72, "r²SCAN": -1.37}}, "effect on the gap of Si": {"bare, it has the charge −1 across the gap, as a fixed charge or an ionised acceptor; with the passivant, it is neutral across the gap": ["HSE06", "HISS", "r²SCAN"]}, "lowest_held_charges_as_the_Fermi_level_rises_through_that_gap": {"bare": {"HSE06": ["−1"], "HISS": ["−1"], "TASK": ["−1"], "r²SCAN": ["−1"]}, "passivated": {"HSE06": ["0"], "HISS": ["0"], "r²SCAN": ["0"]}}, "charge_transition_levels_eV": {"bare": {"0/−1": {"HSE06": -0.44, "HISS": -0.19, "TASK": -0.73}}, "passivated": "No deep level was found."}, "agreement_of_the_functionals": {"spread_of_the_binding_energy_at_mid-gap": "0.27 eV, or 7% of HSE06's binding energy", "all_give_the_reaction_with_the_elements_one_sign": true, "all_give_one_effect_on_the_gap": true}, "bare_at_mid-gap_in_HSE06": [{"charge": "−1", "net_spin_moment_mu_B": 0, "atoms": [{"atom": "N149", "bonds_angstrom": {"Si159": 1.643, "Si190": 1.649}, "bond_angles_degrees": [123.5], "iao_charge": -1.18, "iao_charge_in_the_clean_stack": -1.03}], "largest_move_of_a_host_atom_angstrom": {"within 5 Å": 1.69, "beyond": 0.06}, "localised_orbitals": [{"eV": -0.96, "spin": "both", "filling": 1.0, "share_on_the_near_atoms": 0.36, "largest_shares": {"N149": 0.23, "N227": 0.03}}], "included_correction_for_periodic_images_eV": 0.11}], "passivated_in_HSE06": [{"charge": "0", "net_spin_moment_mu_B": 0, "atoms": [{"atom": "N149", "bonds_angstrom": {"H150": 1.017, "Si190": 1.727, "Si159": 1.731}, "bond_angles_degrees": [112.8, 115.4, 124.4], "iao_charge": -1.03, "iao_charge_in_the_clean_stack": -1.03}, {"atom": "H150", "bonds_angstrom": {"N149": 1.017}, "iao_charge": 0.32, "iao_charge_in_the_clean_stack": 0.32}], "distances_across_the_defect_angstrom": {"N149–H150": 1.02}, "largest_move_of_a_host_atom_angstrom": {"within 5 Å": 0.0, "beyond": 0.0}, "included_correction_for_periodic_images_eV": 0.0, "near_atoms_angstrom": {"H150": [-0.25, -0.28, -0.35], "N149": [0.25, 0.28, 0.35], "Si190": [-0.68, 1.63, 0.91], "Si159": [1.97, 0.26, 0.21], "H142": [-2.38, 1.29, -0.5], "H152": [0.42, 1.14, -2.5], "N141": [-2.39, 1.45, 0.5], "N231": [-2.24, -1.79, -0.2], "N227": [2.37, 1.12, -1.26], "N127": [-0.74, -1.58, -2.65], "N209": [2.92, -1.19, -0.4], "H144": [0.14, -3.17, 0.21], "N242": [-0.39, 3.16, 0.12], "N253": [-0.33, 1.86, 2.62], "N233": [2.59, 0.59, 1.84], "N151": [-0.31, 1.18, -3.21], "H128": [-0.02, -2.28, -2.58], "Si183": [-2.22, -2.12, -1.98], "Si111": [-0.49, -0.42, -3.92]}}], "hydrogen's_vibrations_in_r²SCAN": {"charge": "0", "stretches_with_only_that_bond's_atoms_moving_per_cm": [{"bond": "N149–H150", "length_angstrom": 1.019, "with_H": {"harmonic": 3442, "anharmonic_fundamental": 3284}, "with_D": {"harmonic": 2515, "anharmonic_fundamental": 2430}}], "harmonic_modes_of_its_H_with_all_other_atoms_held_per_cm": [424, 1124, 3331], "their_zero_point_energy_eV": {"H": 0.302, "D": 0.214}}, "higher_forms_with_the_passivant": {"charge 0": {"r²SCAN": [{"eV_higher": 0.16, "net_spin_moment_mu_B": 0}]}}, "run_times": ["r²SCAN relaxation in our DFT code, 29 runs (253 to 254 atoms): 48 to 450 s each on 16 vCPUs (AMD EPYC, AMD EPYC 9755, Intel Xeon).", "search of the defect's forms with the learned potential PET-MAD, 4 runs (252 to 254 atoms): 232 to 352 s each on 16 vCPUs (AMD EPYC).", "r²SCAN single point with a search for lower states in our DFT code, 4 runs (253 to 254 atoms): 81 to 457 s each on 16 vCPUs (AMD EPYC, Intel Xeon).", "r²SCAN rough single points on the proposed forms in our DFT code, 8 runs (252 to 254 atoms): 52 to 171 s each on 16 vCPUs (AMD EPYC, Intel Xeon).", "r²SCAN relaxation in our DFT code, 11 runs (252 to 253 atoms): 9 to 40 s each on one H100.", "r²SCAN single point with a search for lower states in our DFT code, 2 runs (252 to 253 atoms): 10 to 12 s each on one H100.", "HSE06 relaxation in our DFT code, 6 runs (253 to 254 atoms): 264 to 1,405 s each on 16 vCPUs (AMD EPYC, Intel Xeon).", "HSE06 single point with a search for lower states in our DFT code, 4 runs (253 to 254 atoms): 389 to 1,078 s each on 32 vCPUs (AMD EPYC, Intel Xeon).", "HSE06 relaxation in our DFT code, 4 runs (252 to 253 atoms): 15 to 41 s each on one H100.", "HSE06 single point with a search for lower states in our DFT code, 3 runs (252 to 253 atoms): 29 to 42 s each on one H100.", "HISS single point with a search for lower states in our DFT code, 3 runs (252 to 253 atoms): 48 to 70 s each on one H100.", "HISS single point with a search for lower states in our DFT code (253 atoms): 376 s on 32 vCPUs (AMD EPYC).", "TASK single point with a search for lower states in our DFT code, 2 runs (252 atoms): 13 to 17 s each on one H100.", "TASK single point with a search for lower states in our DFT code (253 atoms): 80 s on 16 vCPUs (AMD EPYC).", "relaxations with a learned potential, and not DFT, 7 runs (253 to 254 atoms): 4 to 14 s each on one shared H100.", "r²SCAN displacements of hydrogen in our DFT code (253 atoms): 349 s on 16 vCPUs (Intel Xeon)."]}